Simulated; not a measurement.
{"formula": "Y3In3Al2", "space_group": "Cmcm", "property": "relaxed structure and formation energy", "method": {"name": "r²SCAN", "program": "dft", "known_error": "On alloys and other crystals with few anions or none in our tests, it missed measured formation enthalpies by 0.05 eV per atom and volumes by 1.5% on average. Its competing phases and elements may have used any of our builds. Put on one zero, their energies agreed within 0.13 meV per atom in nine of ten, but about one magnetic run in fifty ended in another state."}, "notes": ["A learned potential took the relaxation's first steps, and DFT finished it. No distortion of lower symmetry was looked for, except any that an order of spins or orbitals brings, so the crystal may be unstable against one.", "The hull is built from a list of measured and predicted phases of these elements, in the same method. Most of those were relaxed by a learned potential and then loosely by DFT, which in a few left the potential's cell as it was.", "In our tests the cohesive energies of 22 transition metals missed by 0.4 eV per atom on average, and a compound carries its elements' errors in proportion.", "The states at the Fermi level are averaged over about 0.1 eV.", "A label such as Y1 counts that element's sites, in the structure's order.", "The formation energy is relative to hcp Y (ferromagnetic in r²SCAN, unlike the real metal; the moments lower that metal by about 40 meV per Y atom), tetragonal In and fcc Al.", "Our list of phases has no other structure of this formula, so none was compared."], "values": {"formation_energy_eV_per_atom": -0.553, "energy_above_hull_meV_per_atom": 53, "cohesive_energy_eV_per_atom": 3.9, "band_gap_eV": 0.0, "states_at_fermi_level_per_eV_per_atom": 0.68, "unenhanced_sommerfeld_coefficient_mJ_per_K2_per_mol_of_atoms": 1.61, "density_g_per_cm3": 5.64, "volume_Å3_per_atom": 24.49, "magnetic_order": "none", "dimensions_of_bonding": 3, "is_polar": false, "nearest_neighbours_Å": {"In–Al": 2.74, "Y–In": 3.14}, "neighbours": {"Y1": "5 In (1 at 3.14, 2 at 3.28 and 2 at 3.35 Å), 4 Al at 3.19 Å and 2 Y at 3.74 Å", "Y2": "7 In at 3.16 to 3.60 Å, 3 Al (1 at 3.24 and 2 at 3.28 Å) and 1 Y at 3.74 Å", "In1": "2 Al at 2.76 Å (101° apart) and 7 Y (1 at 3.14, 4 at 3.16 and 2 at 3.35 Å)", "In2": "3 Al (2 at 2.74 and 1 at 2.95 Å), 1 In at 3.00 Å and 6 Y at 3.28 to 3.60 Å", "Al": "4 In (2 at 2.74, 1 at 2.76 and 1 at 2.95 Å) and 5 Y (2 at 3.19, 1 at 3.24 and 2 at 3.28 Å)"}, "lowest_mixture_of_other_formulas": [{"formula": "Y3In5", "space_group": "Pnma", "share_of_atoms": 0.5, "formation_energy_eV_per_atom": -0.621, "structure_is_from": "the Materials Project"}, {"formula": "YAl2", "space_group": "Fd-3m", "share_of_atoms": 0.375, "formation_energy_eV_per_atom": -0.581, "structure_is_from": "the Materials Project"}, {"formula": "YIn", "space_group": "Cmcm", "share_of_atoms": 0.125, "formation_energy_eV_per_atom": -0.621, "structure_is_by_analogy": true}], "energy_above_that_mixture_meV_per_atom": 53}, "structure": {"cell": {"a": 4.527, "b": 11.228, "c": 15.416}, "sites": [["Y", "4c", 0, 0.1508, 0.25], ["Y", "8f", 0, 0.4262, 0.1132], ["In", "4c", 0, 0.8708, 0.25], ["In", "8f", 0, 0.1228, 0.038], ["Al", "8f", 0, 0.2856, 0.612]], "relaxed_in": "r²SCAN", "before_relaxation": {"source": "a calculated one from the Alexandria database", "space_group": "Cmcm", "cell": {"a": 4.534, "b": 11.258, "c": 15.502}, "sites": [["Y", "4c", 0, 0.1524, 0.25], ["Y", "8f", 0, 0.4281, 0.113], ["In", "4c", 0, 0.8749, 0.25], ["In", "8f", 0, 0.125, 0.0372], ["Al", "8f", 0, 0.2848, 0.6139]]}}, "notes_on_the_results": {"notes": ["The YIn in the mixture lies 17 meV per atom below a measured form, which is in space group Pm-3m (COD 1539397).", "No lower state came from starting with parallel or opposed spins. The first, coarse run had moments, which died in the relaxation."]}, "run_times": {"relaxation_and_ground_state": ["The learned potential PET-MAD, first guess at the structure, which DFT may not use (16 atoms): 17 s on 4 vCPUs (AMD EPYC).", "r²SCAN single point, 2 runs (16 atoms): 39 s (96 k-points, light settings) and 53 s (24 k-points, spin-polarised) on 4 vCPUs (Intel Xeon).", "r²SCAN single point, 9 runs: from 8 s (16 atoms, 96 k-points, spin-polarised, light settings) to 27 s (32 atoms, 48 k-points, spin-polarised, light settings) on 16 vCPUs (AMD EPYC), summing to 2.4 min.", "r²SCAN relaxation, 2 runs (16 atoms, 120 k-points, spin-polarised, 5 steps): 41 to 54 s each on 16 vCPUs (AMD EPYC).", "r²SCAN single point with band energies (16 atoms, 120 k-points, bands at 130 k-points): 20 s on 16 vCPUs (Intel Xeon).", "Together these used 76 vCPU-minutes."]}}